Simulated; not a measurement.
{"formula": "Hf3Pd4Bi4", "space_group": "I-42m", "property": "relaxed structure and formation energy", "method": {"name": "r²SCAN", "program": "dft", "known_error": "On compounds other than oxides and halides in our tests, it missed measured formation enthalpies by 0.06 eV per atom and volumes by 1.6% on average. Its competing phases and elements may have used any of our builds. Put on one zero, their energies agreed within 0.13 meV per atom in nine of ten, but about one magnetic run in fifty ended in another state."}, "notes": ["A learned potential took the relaxation's first steps, and DFT finished it. No distortion of lower symmetry was looked for, except any that an order of spins or orbitals brings, so the crystal may be unstable against one.", "The values with spin–orbit coupling rest on a further run, with no atom moved. All the others leave it out. In our tests on four compounds of Pb, formation energies lay 0.12 eV per atom below measured enthalpies on average without the coupling, and 0.03 below with it.", "The hull is built from a list of measured and predicted phases of these elements, in the same method. Most of those were relaxed by a learned potential and then loosely by DFT, which in a few left the potential's cell as it was.", "In our tests the cohesive energies of 22 transition metals missed by 0.4 eV per atom on average, and a compound carries its elements' errors in proportion.", "Without spin–orbit coupling, which lowers free atoms of Tl, Pb, Bi and Po, the cohesive energy is too high.", "A label such as Hf1 counts that element's sites, in the structure's order.", "The formation energy is relative to hcp Hf, fcc Pd (ferromagnetic in r²SCAN, unlike the real metal; the moments lower that metal by about 10 meV per Pd atom) and rhombohedral Bi.", "Our list of phases has no other structure of this formula, so none was compared.", "Without spin–orbit coupling, the gap in r²SCAN of a compound of Pb, Bi or Po can be far wider than the real one, as it is in PbTe and Bi₂Te₃."], "caution": "Some of these results are doubtful; see the notes after them.", "values": {"formation_energy_eV_per_atom": -0.51, "energy_above_hull_meV_per_atom": 0, "cohesive_energy_eV_per_atom": 4.57, "band_gap_eV": 0.29, "gap_is_direct": false, "least_direct_gap_eV": 0.83, "density_g_per_cm3": 11.29, "volume_Å3_per_atom": 24.03, "magnetic_order": "none", "formation_energy_with_spin_orbit_eV_per_atom": -0.465, "band_gap_with_spin_orbit_eV": 0.28, "least_direct_gap_with_spin_orbit_eV": 0.81, "dimensions_of_bonding": 3, "is_polar": false, "nearest_neighbours_Å": {"Hf–Pd": 2.69, "Pd–Bi": 2.76}, "neighbours": {"Hf1": "4 Pd at 2.69 Å and 6 Bi (4 at 3.23 and 2 at 3.40 Å)", "Hf2": "4 Pd at 2.75 Å and 6 Bi (2 at 3.16 and 4 at 3.24 Å)", "Pd": "3 Hf (1 at 2.69 and 2 at 2.75 Å) and 4 Bi (2 at 2.76 and 2 at 2.82 Å)", "Bi1": "4 Pd at 2.82 Å and 4 Hf (2 at 3.16 and 2 at 3.23 Å)", "Bi2": "4 Pd at 2.76 Å and 5 Hf (4 at 3.24 and 1 at 3.40 Å)"}, "lowest_mixture_of_other_formulas": [{"formula": "HfPd3", "space_group": "P6_3/mmc", "share_of_atoms": 0.485, "formation_energy_eV_per_atom": -0.881, "structure_is_from": "the Materials Project"}, {"formula": "Hf8Bi9", "space_group": "P4/nmm", "share_of_atoms": 0.322, "formation_energy_eV_per_atom": -0.245, "structure_is_by_analogy": true}, {"formula": "Bi", "share_of_atoms": 0.193}], "energy_above_that_mixture_meV_per_atom": -4}, "structure": {"cell": {"a": 6.47, "c": 12.633}, "sites": [["Hf", "2a", 0, 0, 0], ["Hf", "4d", 0, 0.5, 0.25], ["Pd", "8i", 0.2327, 0.2327, 0.1304], ["Bi", "4c", 0, 0.5, 0], ["Bi", "4e", 0, 0, 0.2689]], "relaxed_in": "r²SCAN", "before_relaxation": {"source": "a calculated one from the Open Quantum Materials Database", "space_group": "I-42m", "cell": {"a": 6.468, "c": 12.734}, "sites": [["Hf", "2a", 0, 0, 0], ["Hf", "4d", 0, 0.5, 0.25], ["Pd", "8i", 0.2334, 0.2334, 0.1296], ["Bi", "4c", 0, 0.5, 0], ["Bi", "4e", 0, 0, 0.2688]]}}, "notes_on_the_results": {"notes": ["With a gap as narrow as this crystal's, r²SCAN can put the wrong valley lowest, as it does in Ge.", "The relaxed crystal is itself among the listed phases, one from our own calculations.", "No moments survive from a start with parallel spins.", "The band gap is indirect, from the zone-boundary point k = (0.5, 0.5, 0) to the zone-boundary point k = (0, 0, 1). The least direct gap lies at a point near k = (0.13, 0.13, 0). Here k is in the reciprocal axes of the conventional cell.", "Spin–orbit coupling changes the gap by at most a third, and on average narrows the direct gaps by under a third of the least one, so the bands are taken not to be inverted by it."]}, "run_times": {"relaxation_and_ground_state": ["The learned potential PET-MAD, first guess at the structure, which DFT may not use (11 atoms): 14 s on 4 vCPUs (AMD EPYC).", "r²SCAN single point, 4 runs (11 atoms): from 14 s (75 k-points) to 16 s (32 k-points, spin-polarised) on 4 vCPUs (AMD EPYC), summing to 60 s.", "r²SCAN relaxation (11 atoms, 75 k-points, 5 steps): 26 s on 4 vCPUs (AMD EPYC).", "r²SCAN single point with band energies, 3 runs (11 atoms, 5×5×5 k-mesh): from 24 s (bands at 17 k-points) to 50 s (bands at 62 k-points) on 4 vCPUs (AMD EPYC), summing to 99 s.", "r²SCAN+SOC single point with band energies, 2 runs (11 atoms, 75 k-points): 18 s (bands at 9 k-points) and 24 s (with a search for the band edges over many further k-points) on 16 vCPUs (AMD EPYC).", "Together these used 24 vCPU-minutes."]}}